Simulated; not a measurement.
{"formula": "MgCoFeO4", "space_group": "P4_122", "property": "band gap and magnetic moments under pressure", "method": {"name": "r²SCAN+U (U = 2.3 eV on Co and 2.5 eV on Fe), from cells of slightly less and more volume with the shape and atoms relaxed, at 0 K", "program": "dft", "known_error": "In our tests of r²SCAN on nine mostly stiff crystals without moments, the gap's dE/d ln V was on average 1.0 eV from the measured one and its dE/dP 7 meV per GPa, though a soft crystal's error per GPa can be many times that, and those tests say nothing of a magnet's slopes."}, "notes": ["The remaining notes are on the crystal's structure and ground state.", "In our tests on oxides, the gap in r²SCAN with a U missed measured ones by 0.5 eV on average, and was about as often too wide as too narrow.", "r²SCAN+U can choose the wrong magnetic order, or give one to a crystal that really has none."], "caution": "Some of these results are doubtful; see the notes after them.", "structure": {"cell": {"a": 5.817, "c": 8.189}, "sites": [["Mg", "4a", 0, 0.2524, 0], ["Co", "4b", 0.5, 0.253, 0], ["Fe", "4c", 0.2524, 0.2524, 0.375], ["O", "8d", 0.0207, 0.2636, 0.7494], ["O", "8d", 0.2635, 0.4855, 0.9847]], "relaxed_in": "r²SCAN+U (U = 2.3 eV on Co and 2.5 eV on Fe)", "starting_structure": "a calculated one from the Open Quantum Materials Database"}, "values": {"gap_slope_with_pressure_meV_per_GPa": -1.8, "gap_slope_with_log_volume_eV": 0.36, "least_direct_gap_slope_with_log_volume_eV": -0.09, "log_moment_slope_with_log_volume": 0.61, "hydrostatic_bulk_modulus_GPa": 194}, "ground_state": {"method": "r²SCAN+U", "program": "dft", "energy_above_hull_meV_per_atom": 20, "band_gap_eV": 2.43, "magnetic_order": "antiferromagnetic"}, "notes_on_the_results": {"notes": ["With 2% less and more volume (steps of 0.02 in ln V), and the shape and atoms relaxed, in the same magnetic order, the pressure changes by +4.05 and −3.71 GPa, which is a bulk modulus of 194 GPa. Each 1% of volume changes a by 0.33% and c by 0.34%.", "The r²SCAN+U gap changes by −9 meV when squeezed and by +6 meV when stretched, so dE/d ln V is 0.36 eV and dE/dP is −1.8 meV per GPa.", "The least direct gap changes by +1 meV when squeezed and by −3 meV when stretched, so its dE/d ln V is −0.09 eV and its dE/dP is 0.5 meV per GPa. The two sides differ, so that slope is rough.", "The integral of the spin density's size, which is 0.78 μB per atom, changes by −1.24% when squeezed and by +1.20% when stretched, so d ln m/d ln V is 0.61.", "A slope of under 1 eV in the volume is within the method's error, so even its sign is unsure."]}, "run_times": {"this_property": ["r²SCAN+U relaxation in a fixed cell, 6 runs (56 atoms, 80 k-points, spin-polarised): from 10 min (4 steps) to 44 min (1 step) on 16 vCPUs (Intel Xeon), summing to 1.7 h.", "r²SCAN+U single point with band energies, 3 runs (56 atoms, 80 k-points, spin-polarised): from 3.4 min to 6.9 min (both of those: bands at 34 k-points) on 16 vCPUs (Intel Xeon), summing to 15 min.", "Together these used 31 vCPU-hours."]}}